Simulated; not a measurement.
{"formula": "La6Bi2Te3Se", "space_group": "C2/m", "property": "Bader charges", "method": {"name": "r²SCAN+rVV10, with Bader's analysis of the density", "program": "our DFT code", "known_error": "In our tests on over 100 crystals, our DFT code's and VASP's mean charges of an element differed by 0.01 e in the median, and by about 0.3 e at most, in perchlorates, where our DFT code's match a calculation with all the electrons."}, "notes": ["A Bader charge is not an oxidation state: in a salt it's usually smaller, and in an alloy it also counts how the atoms share the space.", "Our own script averages the atoms' charges, and gives any maximum of the density on a bond between two like atoms of a non-metal or metalloid to those atoms.", "Electrons between the atoms, as in an electride, count as an atom's unless the density has a maximum there.", "The values leave out spin–orbit coupling."], "structure": {"cell": {"a": 19.927, "b": 4.564, "c": 9.142, "beta": 103.47}, "sites": [["La", "4i", 0.1573, 0, 0.5782], ["La", "4i", 0.1664, 0, 0.0831], ["La", "4i", 0.4983, 0, 0.729], ["Bi", "4i", 0.3344, 0, 0.1674], ["Te", "2a", 0, 0, 0], ["Te", "4i", 0.3294, 0, 0.6644], ["Se", "2c", 0, 0, 0.5]], "relaxed_in": "r²SCAN+rVV10", "starting_structure": "a calculated one from the Alexandria database"}, "values": {"mean_charges_e": {"La": 1.52, "Bi": -1.63, "Te": -1.42, "Se": -1.59}, "mean_basin_volumes_Å3": {"La": 24.8, "Bi": 44.9, "Te": 43.4, "Se": 35.0}}, "ground_state": {"method": "r²SCAN+rVV10", "program": "our DFT code", "energy_above_hull_meV_per_atom": 18, "magnetic_order": "none"}, "run_times": {"this_property": ["Our DFT code, r²SCAN+rVV10 single point with Bader charges (12 atoms, 240 k-points): 31 s on 16 vCPUs (AMD EPYC)."]}}